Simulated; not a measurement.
{"formula": "Ag3Ga8", "space_group": "Pm-3m", "property": "electric field gradients and quadrupole couplings", "method": {"name": "r²SCAN", "program": "dft", "known_error": "In our tests on 74 crystals, 83 quadrupole couplings of various elements lay typically 10% from the measured ones, and within 25% four times in five, though small ones can be far off."}, "notes": ["The gradients are for atoms at rest. Vzz is the tensor's principal value of largest size. A coupling is the size of eQVzz/h, for the isotope's tabulated quadrupole moment Q (Stone, IAEA, INDC(NDS)-0833, 2021)."], "caution": "Some of these results are doubtful; see the notes after them.", "values": {"sites": {"Ag": {"Vzz_1e21_V_per_m2": 4.21, "asymmetry": 0.0}, "Ga": {"Vzz_1e21_V_per_m2": 2.67, "asymmetry": 0.0, "Vzz_axis": "along ⟨111⟩", "isotope": "69Ga", "quadrupole_coupling_size_MHz": 11.0, "highest_NQR_line_MHz": 5.51}}}, "structure": {"cell": {"a": 5.948}, "sites": [["Ag", "3c", 0, 0.5, 0.5], ["Ga", "8g", 0.224, 0.224, 0.224]], "relaxed_in": "r²SCAN", "starting_structure": "a calculated one from the Alexandria database"}, "ground_state": {"method": "r²SCAN", "program": "dft", "energy_above_hull_meV_per_atom": 90, "magnetic_order": "none"}, "notes_on_the_results": {"notes": ["Among the atoms of Ga, Vzz lies along 4 different directions.", "By Löwdin's projections, Ga's p orbital along the axis of Vzz holds 0.66 electrons, and the two across it 0.70 each on average. These counts move charge from anions to cations, so they compare only between sites with like neighbours, and to about 0.03 electron. In our tests an imbalance of under 0.2 electron followed the gradient poorly.", "At Ag, a coarser mesh of k-points may change the gradient by up to a quarter, or by 0.04 × 10²¹ V/m² where it is small."]}, "run_times": {"this_property": ["r²SCAN single point with electric field gradients, 2 runs (11 atoms): 11 s (500 k-points) and 17 s (11×11×11 k-mesh) on 4 vCPUs (AMD EPYC).", "r²SCAN single point (11 atoms, 500 k-points): 17 s on 4 vCPUs (AMD EPYC).", "Together these used 3.0 vCPU-minutes."]}}